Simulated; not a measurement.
{"formula": "Ba2Rh3InSn4", "space_group": "P-4m2", "property": "plasma frequency and Fermi velocity", "method": {"name": "r²SCAN", "program": "Our DFT code and BoltzTraP2 26.3.1", "known_error": "In our tests on 28 metals, its plasma frequencies missed the measured ones by 13% in the median and were mostly too high, most of all in the magnets Fe and FeSn, at 1.7 and 2.6 times the measured."}, "notes": ["BoltzTraP2 interpolated the bands from 544 irreducible k-points. The sums over the Fermi surface are at 300 K, without spin–orbit coupling. The plasma frequency is Drude's, unscreened. All electrons are taken to have one mean free path λ, which isn't calculated. Correlations that make electrons heavier are left out."], "structure": {"cell": {"a": 4.686, "c": 11.242}, "sites": [["Ba", "2g", 0, 0.5, 0.2543], ["Rh", "1a", 0, 0, 0], ["Rh", "2g", 0, 0.5, 0.6174], ["In", "1b", 0.5, 0.5, 0], ["Sn", "1c", 0.5, 0.5, 0.5], ["Sn", "1d", 0, 0, 0.5], ["Sn", "2g", 0, 0.5, 0.8561]], "relaxed_in": "r²SCAN", "starting_structure": "a calculated one from the Alexandria database"}, "values": {"plasma_frequency_eV": 3.72, "rms_fermi_velocity_1e5_m_per_s": 4.34, "resistivity_times_mean_free_path_1e-16_ohm_m2": 16.6, "lowest_plasma_frequency_eV": 2.31, "highest_plasma_frequency_eV": 4.25, "resistivity_times_mean_free_path_along_best_axis_1e-16_ohm_m2": 12.9, "resistivity_times_mean_free_path_along_worst_axis_1e-16_ohm_m2": 38.3}, "ground_state": {"method": "r²SCAN", "program": "our DFT code", "energy_above_hull_meV_per_atom": 96, "magnetic_order": "none"}, "repeats": [{"of": "a sum over the Fermi surface", "report": ["Fermi surface at 300 K, on the structure that our DFT code relaxed, by BoltzTraP2 on VASP's bands in r²SCAN without spin–orbit coupling.", "The plasma frequency is 4.25 eV in the ab plane and 2.31 along c, with a root mean square of 3.72. The root-mean-square velocity is 4.34 × 10⁵ m/s. On its own k-mesh and at 300 K, this sum has 0.70 states per eV and atom at the Fermi level.", "With one mean free path for all electrons, the resistivity times that path is 12.9 × 10⁻¹⁶ Ω m² in the ab plane and 38.4 along c, with a harmonic mean of 16.6.", "Each run chooses its own uniform k-mesh, which here has 6,272 points, so part of any difference from another run may be the mesh's."], "run_times": {"this_calculation": ["BoltzTraP2, band interpolation and Boltzmann transport, 4 runs (10 atoms, 8 bands): from 4 s (40 irreducible k-points) to 9 s (544 irreducible k-points) on 4 vCPUs (AMD EPYC), summing to 24 s."]}}], "notes_on_the_results": {"notes": ["The plasma frequency is 4.25 eV in the ab plane and 2.31 along c, with a root mean square of 3.72. On their own k-mesh, these sums have 0.69 states per eV and atom at the Fermi level.", "The resistivity times λ is 12.9 × 10⁻¹⁶ Ω m² in the ab plane and 38.3 along c, with a harmonic mean of 16.6."]}, "run_times": {"this_property": ["Our DFT code, r²SCAN single point with band energies (10 atoms, 196 k-points, bands at 40 k-points): 52 s on 4 vCPUs (Intel Xeon).", "Our DFT code, r²SCAN single point with band energies, 6 runs (10 atoms, 196 k-points): from 17 s (bands at 92 k-points) to 50 s (bands at 320 k-points) on 16 vCPUs, summing to 3.0 min.", "BoltzTraP2, band interpolation and Boltzmann transport, 4 runs (10 atoms, 8 bands): from 4 s (92 irreducible k-points) to 7 s (544 irreducible k-points) on 4 vCPUs (AMD EPYC), summing to 22 s.", "Together these used 52 vCPU-minutes."]}}